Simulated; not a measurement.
{"material": "WSTe on MoSe₂", "family": "stacked monolayers of transition-metal dichalcogenides", "design": {"first": "MoSe2", "second": "WSTe"}, "what": "The band offsets of one monolayer on another. The barrier for an electron is the second sheet's conduction edge less the first's, and for a hole the first's valence edge less the second's. Where a sheet's two faces are of different elements, the one named last faces the other sheet. A polar sheet's free structure may be given either way up. No sheet's stability was tested. Structures are Cartesian, in Å.", "method": "Each free sheet is relaxed in r²SCAN+rVV10 within its structure type, after a rough relaxation in PBEsol. Its band edges against the vacuum are HSE06's, with r²SCAN's shift by spin–orbit coupling. A slightly strained common cell, relaxed in r²SCAN+rVV10, adds the dipole that joining makes. It stands for a twisted or incommensurate stack, on which the spacing and binding depend. The sheets' mixing of states and screening of each other are left out, as are excitons, and an alloy is one ordered cell. All is in VASP, without spin polarisation.", "check_against_measurements": {"summary": "Five measured barriers for electrons, all between dichalcogenides of Mo, W or Pt, were missed by 0.07 eV on average, and the difference between two that share a sheet by 0.13 eV, against 0.29 for predicting no change. Three are differences of excitons' energies that neglect their binding, so are probably too small (Baranowski 2017, Catanzaro 2023, Zhao 2024), one is converted from a valence offset (Li 2021, with Goryca 2019's gaps), and the only one from tunnelling spectra was missed by 0.26 eV (Zhang 2025). No polar sheet, no sheet of Zr, Hf or Pd, and no gap or binding energy was checked.", "properties": {"barrier for electrons": {"bar": "missed, with only five measured junctions and four independent changes, where it asks for six of each (their error in a change was 0.13 eV, against 0.29 for predicting none)", "least_change_taken_as_resolved": "0.3 eV"}}, "failed": {"barrier for holes": "an error in a change of 1.12 eV, against a bar of 0.35 and 1.07 for predicting no change, mostly through three doubtful measurements among nine"}}, "first": {"name": "MoSe2", "formula": "MoSe2", "structure_type": "trigonal prisms, like MoS₂", "edges_against_the_facing_vacuum_eV": {"r2SCAN": {"valence": -5.551, "conduction": -3.987}, "HSE06": {"valence": -5.744, "conduction": -3.84}, "HSE06_with_spin_orbit_shift": {"valence": -5.643, "conduction": -3.849}}, "edges_in_this_cell's_zone": ["K", "K"], "gap_eV": 1.795, "least_direct_gap_eV": 1.795, "vacuum_rise_from_far_to_facing_side_eV": 0.0, "before_relaxing": {"symbols": ["Se", "Mo", "Se"], "cell": [[3.3536, 0.0, 0.0], [-1.6768, 2.904303, 0.0], [0.0, 0.0, 17.349461]], "positions": [[-0.0, 1.936202, 7.0], [0.0, 0.0, 8.674731], [-0.0, 1.936202, 10.349461]]}, "relaxed": {"symbols": ["Se", "Mo", "Se"], "cell": [[3.307754, 0.0, 0.0], [-1.653877, 2.864599, 0.0], [0.0, 0.0, 17.318361]], "positions": [[-0.0, 1.909733, 7.0], [-0.0, 0.0, 8.65918], [-0.0, 1.909733, 10.318361]]}}, "second": {"name": "WSTe", "formula": "WTeS", "structure_type": "trigonal prisms, like MoS₂", "edges_against_the_facing_vacuum_eV": {"r2SCAN": {"valence": -4.419, "conduction": -3.064}, "HSE06": {"valence": -4.64, "conduction": -2.903}, "HSE06_with_spin_orbit_shift": {"valence": -4.597, "conduction": -2.948}}, "edges_in_this_cell's_zone": ["0.06 Å⁻¹ from Γ", "K"], "gap_eV": 1.649, "least_direct_gap_eV": 1.746, "vacuum_rise_from_far_to_facing_side_eV": -1.481, "before_relaxing": {"symbols": ["S", "W", "Te"], "cell": [[3.1702, 0.0, 0.0], [-1.5851, 2.745474, 0.0], [0.0, 0.0, 17.635568]], "positions": [[0.0, 1.830316, 7.0], [0.0, 0.0, 8.583144], [0.0, 1.830316, 10.635568]]}, "relaxed": {"symbols": ["S", "W", "Te"], "cell": [[3.349885, 0.0, 0.0], [-1.674943, 2.901086, 0.0], [0.0, 0.0, 17.371237]], "positions": [[-0.0, 1.934057, 7.0], [-0.0, 0.0, 8.476005], [-0.0, 1.934057, 10.371237]]}}, "alignment": "type II, with electrons in MoSe₂ and holes in WSTe, 0.87 eV apart", "barriers_from_first_into_second_eV": {"electron": 0.776, "hole": -0.921}, "stack": {"principal_strains": [[0.0064, 0.0064], [-0.0063, -0.0063]], "spacing_A": 3.724, "rigid_binding_meV_per_A2": 18.12, "rise_of_second_sheet_by_the_dipole_eV": -0.125, "before_relaxing": {"symbols": ["Se", "Mo", "Se", "Se", "Mo", "Se", "Se", "Mo", "Se", "Se", "Mo", "Se", "Se", "Mo", "Se", "Se", "Mo", "Se", "Se", "Mo", "Se", "S", "W", "Te", "S", "W", "Te", "S", "W", "Te", "S", "W", "Te", "S", "W", "Te", "S", "W", "Te", "S", "W", "Te"], "cell": [[8.807405, 0.0, 0.0], [4.403703, 7.627437, 0.0], [0.0, 0.0, 24.118598]], "positions": [[8.807405, 5.084958, 7.0], [7.549205, 6.537803, 8.65918], [8.807405, 5.084958, 10.318361], [3.145502, 3.995324, 7.0], [10.694706, 5.448169, 8.65918], [3.145502, 3.995324, 10.318361], [6.291004, 2.90569, 7.0], [5.032803, 4.358535, 8.65918], [6.291004, 2.90569, 10.318361], [9.436506, 1.816056, 7.0], [8.178305, 3.268902, 8.65918], [9.436506, 1.816056, 10.318361], [3.774602, 0.726422, 7.0], [2.516402, 2.179268, 8.65918], [3.774602, 0.726422, 10.318361], [11.323807, 7.264226, 7.0], [5.661903, 1.089634, 8.65918], [11.323807, 7.264226, 10.318361], [5.661904, 6.174592, 7.0], [0.0, 0.0, 8.65918], [5.661904, 6.174592, 10.318361], [9.117405, 5.254959, 17.118598], [10.375606, 6.707803, 15.642593], [9.117405, 5.254959, 13.747361], [8.488305, 1.986057, 17.118598], [9.746505, 3.438902, 15.642593], [8.488305, 1.986057, 13.747361], [5.971903, 4.165325, 17.118598], [7.230104, 5.618169, 15.642593], [5.971903, 4.165325, 13.747361], [5.342803, 0.896423, 17.118598], [6.601004, 2.349268, 15.642593], [5.342803, 0.896423, 13.747361], [2.826402, 3.075691, 17.118598], [4.084602, 4.528535, 15.642593], [2.826402, 3.075691, 13.747361], [6.601004, 7.434226, 17.118598], [3.455502, 1.259634, 15.642593], [6.601004, 7.434226, 13.747361], [12.262907, 6.344592, 17.118598], [0.31, 0.17, 15.642593], [12.262907, 6.344592, 13.747361]]}, "relaxed": {"symbols": ["Se", "Mo", "Se", "Se", "Mo", "Se", "Se", "Mo", "Se", "Se", "Mo", "Se", "Se", "Mo", "Se", "Se", "Mo", "Se", "Se", "Mo", "Se", "S", "W", "Te", "S", "W", "Te", "S", "W", "Te", "S", "W", "Te", "S", "W", "Te", "S", "W", "Te", "S", "W", "Te"], "cell": [[8.807405, 0.0, 0.0], [4.403703, 7.627437, 0.0], [0.0, 0.0, 24.420031]], "positions": [[8.807335, 5.08496, 7.0], [7.548219, 6.538458, 8.652806], [8.80539, 5.083845, 10.297907], [3.14553, 3.995852, 7.00029], [10.694723, 5.448735, 8.652294], [3.147315, 3.998183, 10.304621], [6.291438, 2.905549, 7.00041], [5.033785, 4.358344, 8.653194], [6.291503, 2.902159, 10.307525], [9.436731, 1.816113, 7.000313], [8.178248, 3.267677, 8.652085], [9.440233, 1.816074, 10.304116], [3.774106, 0.726212, 7.000453], [2.517204, 2.180082, 8.652725], [3.774156, 0.727747, 10.308478], [11.323599, 7.264196, 7.000434], [5.661172, 1.089372, 8.652647], [11.32072, 7.266266, 10.306828], [5.661899, 6.174376, 7.000467], [-0.000122, -0.000372, 8.65379], [5.661381, 6.173069, 10.307509], [9.117701, 5.254566, 17.418457], [10.377122, 6.708143, 15.935434], [9.119805, 5.255993, 14.035041], [8.488103, 1.985764, 17.419197], [9.746358, 3.437523, 15.936115], [8.484402, 1.987244, 14.030957], [5.971145, 4.165338, 17.419592], [7.229492, 5.619395, 15.935537], [5.971275, 4.166944, 14.028228], [5.34359, 0.895997, 17.418225], [6.599998, 2.350182, 15.9355], [5.344055, 0.897123, 14.026314], [2.826359, 3.076287, 17.418805], [4.084473, 4.528054, 15.935027], [2.825402, 3.071912, 14.030113], [6.601034, 7.434706, 17.420031], [3.455802, 1.258671, 15.93549], [6.601949, 7.435445, 14.027746], [12.263019, 6.344894, 17.418371], [0.310105, 0.170008, 15.935088], [12.263812, 6.34262, 14.028855]]}}, "run_times": ["r²SCAN+rVV10 relaxation of a free sheet in VASP, on 10×10 k-points, 2 runs (3 atoms): 247 to 293 s each on 16 vCPUs (Intel Xeon).", "r²SCAN and HSE06 bands of a free sheet in VASP, on 18×18 k-points, 2 runs (3 atoms): 258 to 421 s each on 16 vCPUs (AMD EPYC, Intel Xeon).", "r²SCAN bands of a free sheet with spin–orbit coupling in VASP, on 36×36 k-points, 2 runs (3 atoms): 406 to 449 s each on 16 vCPUs (Intel Xeon).", "r²SCAN+rVV10 search for the stack's spacing in VASP, on 3×3 k-points (42 atoms): 2,275 s on 16 vCPUs (AMD EPYC).", "r²SCAN+rVV10 relaxation of the stack in VASP, on 3×3 k-points (42 atoms): 1,420 s on 16 vCPUs (AMD EPYC).", "r²SCAN+rVV10 energy and dipole of the stack in VASP, on 3×3 k-points (42 atoms): 853 s on 16 vCPUs (AMD EPYC).", "r²SCAN+rVV10 energy and dipole of the stack's lower sheet in VASP, on 3×3 k-points (21 atoms): 545 s on 16 vCPUs (AMD EPYC).", "r²SCAN+rVV10 energy and dipole of the stack's upper sheet in VASP, on 3×3 k-points (21 atoms): 438 s on 16 vCPUs (AMD EPYC)."]}